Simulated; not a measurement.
{"formula": "Y5PtAg4", "space_group": "P4/mmm", "property": "Bader charges", "method": {"name": "r²SCAN, with Bader's analysis of the density", "program": "our DFT code", "known_error": "In our tests on over 100 crystals, our DFT code's and VASP's mean charges of an element differed by 0.01 e in the median, and by about 0.3 e at most, in perchlorates, where our DFT code's match a calculation with all the electrons."}, "notes": ["Sites are numbered by element in the order of the structure's list, and are given only where an element's atoms differ by 0.05 e or more.", "A Bader charge is not an oxidation state: in a salt it's usually smaller, and in an alloy it also counts how the atoms share the space.", "Our own script averages the atoms' charges, and gives any maximum of the density on a bond between two like atoms of a non-metal or metalloid to those atoms.", "Electrons between the atoms, as in an electride, count as an atom's unless the density has a maximum there.", "The values leave out spin–orbit coupling."], "values": {"mean_charges_e": {"Y": 1.63, "Pt": -2.01, "Ag": -1.53}, "charges_of_unlike_sites_e": {"Y1": 1.59, "Y2": 1.59, "Y3": 1.68, "Ag1": -1.58, "Ag2": -1.48}, "mean_basin_volumes_Å3": {"Y": 16.6, "Pt": 30.2, "Ag": 29.9}}, "structure": {"cell": {"a": 3.58, "c": 18.147}, "sites": [["Y", "1a", 0, 0, 0], ["Y", "2g", 0, 0, 0.2033], ["Y", "2g", 0, 0, 0.4084], ["Pt", "1d", 0.5, 0.5, 0.5], ["Ag", "2h", 0.5, 0.5, 0.1013], ["Ag", "2h", 0.5, 0.5, 0.3037]], "relaxed_in": "r²SCAN", "starting_structure": "a calculated one from the Alexandria database"}, "ground_state": {"method": "r²SCAN", "program": "our DFT code", "energy_above_hull_meV_per_atom": 15, "magnetic_order": "none"}, "run_times": {"this_property": ["Our DFT code, r²SCAN single point with Bader charges (10 atoms, 392 k-points): 31 s on 4 vCPUs (AMD EPYC)."]}}